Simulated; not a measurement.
{"material": "amorphous La₀.₈Zr₀.₂O₀.₉₇N₀.₄₂ on GaN", "family": "amorphous insulators on GaN and silicon carbide", "design": {"channel": "GaN", "host": "La", "guest": "Zr", "share": 0.2, "nitrogen": 0.3}, "what": "one periodic stack of amorphous La₀.₈Zr₀.₂O₀.₉₇N₀.₄₂ and GaN(0001), with two interfaces", "formula": "Ga120La33Zr8H18N139O46", "method": "Quenched from the melt with the learned potential PET-MAD, and partly relaxed in r²SCAN with the channel's inner planes held. The barriers use this stack's line-up, HSE06 edges for the channel, and dielectric-dependent PBE0 edges for the vibrating glass. The channel is two mirrored halves, whose backs are capped with hydrogen and face each other across a gap.", "check_against_measurements": {"summary": "Barriers for holes were compared with 18 photoemission values from three groups, mostly of simple oxides on GaN. A change of insulator within one group's values was 0.63 eV off, against 1.03 eV for predicting no change, but among the metal oxides alone it was hardly better than predicting no change. Barriers for electrons failed the same check (1.6 eV off, no better than no change), and oxynitrides, the interface's own dipole and the other properties are unchecked.", "properties": {"barrier for holes": {"bar": "missed, with an error in a change of 0.63 eV, where 0.5 was allowed and predicting no change gives 1.03", "least_change_taken_as_resolved": "0.65 eV"}}, "failed": {"barrier for electrons": "an error in a change of 1.63 eV, against a bar of 0.50 and 1.60 for predicting no change"}}, "known_limit": "Against 12 measured cases on GaN and SiC, ten of this method's conduction edges were within about 0.8 eV, as often high as low. MgO's was about 3 eV too low, and that of an oxide of Al and Ti 1.5 eV too high. So a change in the barrier for electrons between insulators was no better than predicting none.", "caveats": ["By our own rule, a cell is partly crystallised if its cations' strongest Bragg peak is over half a perfect crystal's. Glassy ones have 0.15 to 0.4 of it, and some lie between.", "The hybrid's gaps of these glasses can miss those of real films by about 2 eV either way. Silica's is 9.9 eV against a measured 8.9 (Afanas'ev and Stesmans, 2000), and MgO's barriers on GaN are 2.3 eV for holes and 0.1 for electrons, against a measured 1.2 and 2.8 (Supardan and colleagues, 2019)."], "against_photoemission": "This very pair wasn't compared. In the check's La₂O₃ on GaN, the barrier for holes is 0.97 eV below one group's measured value. Nitrogen moves the valence edge, and this design may miss by another amount.", "quench_ps": 13.8, "partly_crystallised": false, "strongest_bragg_peak_of_the_cations": 0.298, "barriers_ev": {"electrons": 1.703, "holes": -1.515}, "r2scan_gap_at_one_k_point_ev": 0.425, "largest_force_left_ev_angstrom": 0.348, "structure_from_learned_potential": {"lattice_angstrom": [[9.567, 5.524, 0.0], [-9.567, 5.524, 0.0], [0.0, 0.0, 48.801]], "sites_fractional": [["Ga", 0.0067, 0.5054, 0.5793], ["Ga", 0.1699, 0.8439, 0.5755], ["Ga", 0.0066, 0.0095, 0.5809], ["Ga", 0.1705, 0.3315, 0.5727], ["Ga", 0.3372, 0.671, 0.5667], ["Ga", 0.3446, 0.1717, 0.5758], ["Ga", 0.5063, 0.5029, 0.5647], ["Ga", 0.6727, 0.8333, 0.5788], ["Ga", 0.4957, 0.9924, 0.5746], ["Ga", 0.6744, 0.3454, 0.576], ["Ga", 0.8406, 0.6716, 0.5672], ["Ga", 0.8334, 0.1676, 0.5765], ["N", 0.1693, 0.6719, 0.5627], ["N", 0.3368, 0.0021, 0.5608], ["N", 0.1733, 0.167, 0.5619], ["N", 0.3378, 0.5032, 0.5603], ["N", 0.5092, 0.8326, 0.5611], ["N", 0.5083, 0.3381, 0.56], ["N", 0.6727, 0.671, 0.5605], ["N", 0.8359, 0.0016, 0.564], ["N", 0.6655, 0.169, 0.5639], ["N", 0.8441, 0.5057, 0.5616], ["N", 0.003, 0.8421, 0.5622], ["N", 0.002, 0.3365, 0.5628], ["Ga", 0.1636, 0.667, 0.5214], ["Ga", 0.3339, 0.0004, 0.5215], ["Ga", 0.1669, 0.1649, 0.5222], ["Ga", 0.3313, 0.4986, 0.5191], ["Ga", 0.504, 0.836, 0.5208], ["Ga", 0.5003, 0.33, 0.5202], ["Ga", 0.6687, 0.6703, 0.5196], ["Ga", 0.8351, 0.0009, 0.5234], ["Ga", 0.667, 0.1668, 0.5227], ["Ga", 0.8345, 0.4984, 0.5211], ["Ga", 0.0031, 0.8381, 0.5214], ["Ga", 0.9989, 0.3333, 0.5224], ["N", 0.0, 0.5, 0.5086], ["N", 0.1667, 0.8333, 0.5086], ["N", 0.0, 0.0, 0.5086], ["N", 0.1667, 0.3333, 0.5086], ["N", 0.3333, 0.6667, 0.5086], ["N", 0.3333, 0.1667, 0.5086], ["N", 0.5, 0.5, 0.5086], ["N", 0.6667, 0.8333, 0.5086], ["N", 0.5, 0.0, 0.5086], ["N", 0.6667, 0.3333, 0.5086], ["N", 0.8333, 0.6667, 0.5086], ["N", 0.8333, 0.1667, 0.5086], ["Ga", 0.0, 0.5, 0.4685], ["Ga", 0.1667, 0.8333, 0.4685], ["Ga", 0.0, 0.0, 0.4685], ["Ga", 0.1667, 0.3333, 0.4685], ["Ga", 0.3333, 0.6667, 0.4685], ["Ga", 0.3333, 0.1667, 0.4685], ["Ga", 0.5, 0.5, 0.4685], ["Ga", 0.6667, 0.8333, 0.4685], ["Ga", 0.5, 0.0, 0.4685], ["Ga", 0.6667, 0.3333, 0.4685], ["Ga", 0.8333, 0.6667, 0.4685], ["Ga", 0.8333, 0.1667, 0.4685], ["N", 0.1667, 0.6667, 0.4554], ["N", 0.3333, 1.0, 0.4554], ["N", 0.1667, 0.1667, 0.4554], ["N", 0.3333, 0.5, 0.4554], ["N", 0.5, 0.8333, 0.4554], ["N", 0.5, 0.3333, 0.4554], ["N", 0.6667, 0.6667, 0.4554], ["N", 0.8333, 1.0, 0.4554], ["N", 0.6667, 0.1667, 0.4554], ["N", 0.8333, 0.5, 0.4554], ["N", 0.0, 0.8333, 0.4554], ["N", 1.0, 0.3333, 0.4554], ["Ga", 0.1667, 0.6667, 0.4153], ["Ga", 0.3333, 1.0, 0.4153], ["Ga", 0.1667, 0.1667, 0.4153], ["Ga", 0.3333, 0.5, 0.4153], ["Ga", 0.5, 0.8333, 0.4153], ["Ga", 0.5, 0.3333, 0.4153], ["Ga", 0.6667, 0.6667, 0.4153], ["Ga", 0.8333, 1.0, 0.4153], ["Ga", 0.6667, 0.1667, 0.4153], ["Ga", 0.8333, 0.5, 0.4153], ["Ga", 0.0, 0.8333, 0.4153], ["Ga", 1.0, 0.3333, 0.4153], ["N", 0.0, 0.5, 0.4022], ["N", 0.1667, 0.8333, 0.4022], ["N", 0.0, 0.0, 0.4022], ["N", 0.1667, 0.3333, 0.4022], ["N", 0.3333, 0.6667, 0.4022], ["N", 0.3333, 0.1667, 0.4022], ["N", 0.5, 0.5, 0.4022], ["N", 0.6667, 0.8333, 0.4022], ["N", 0.5, 0.0, 0.4022], ["N", 0.6667, 0.3333, 0.4022], ["N", 0.8333, 0.6667, 0.4022], ["N", 0.8333, 0.1667, 0.4022], ["Ga", 0.0, 0.5, 0.3621], ["Ga", 0.1667, 0.8333, 0.3621], ["Ga", 0.0, 0.0, 0.3621], ["Ga", 0.1667, 0.3333, 0.3621], ["Ga", 0.3333, 0.6667, 0.3621], ["Ga", 0.3333, 0.1667, 0.3621], ["Ga", 0.5, 0.5, 0.3621], ["Ga", 0.6667, 0.8333, 0.3621], ["Ga", 0.5, 0.0, 0.3621], ["Ga", 0.6667, 0.3333, 0.3621], ["Ga", 0.8333, 0.6667, 0.3621], ["Ga", 0.8333, 0.1667, 0.3621], ["N", 0.1667, 0.6667, 0.3489], ["N", 0.3333, 1.0, 0.3489], ["N", 0.1667, 0.1667, 0.3489], ["N", 0.3333, 0.5, 0.3489], ["N", 0.5, 0.8333, 0.3489], ["N", 0.5, 0.3333, 0.3489], ["N", 0.6667, 0.6667, 0.3489], ["N", 0.8333, 1.0, 0.3489], ["N", 0.6667, 0.1667, 0.3489], ["N", 0.8333, 0.5, 0.3489], ["N", 0.0, 0.8333, 0.3489], ["N", 1.0, 0.3333, 0.3489], ["H", 0.3333, 1.0, 0.328], ["H", 0.1667, 0.1667, 0.328], ["H", 0.3333, 0.5, 0.328], ["H", 0.5, 0.8333, 0.328], ["H", 0.6667, 0.6667, 0.328], ["H", 0.6667, 0.1667, 0.328], ["H", 0.8333, 0.5, 0.328], ["H", 0.0, 0.8333, 0.328], ["H", 1.0, 0.3333, 0.328], ["Ga", 0.9941, 0.499, 0.0016], ["Ga", 0.1635, 0.8308, 0.0102], ["Ga", 0.9956, 0.9983, 0.0075], ["Ga", 0.1676, 0.3367, 0.0088], ["Ga", 0.3257, 0.6677, 0.9968], ["Ga", 0.322, 0.1519, 0.0005], ["Ga", 0.493, 0.497, 0.9954], ["Ga", 0.6595, 0.8269, 0.9981], ["Ga", 0.4989, 0.9964, 0.9991], ["Ga", 0.6656, 0.3299, 0.9984], ["Ga", 0.8306, 0.6619, 0.9972], ["Ga", 0.8403, 0.167, 0.9992], ["N", 0.1614, 0.6626, 0.0145], ["N", 0.3335, 0.9958, 0.0153], ["N", 0.1629, 0.1657, 0.0145], ["N", 0.3334, 0.5042, 0.0133], ["N", 0.4958, 0.8292, 0.0126], ["N", 0.4927, 0.3262, 0.0104], ["N", 0.6633, 0.6614, 0.0112], ["N", 0.8268, 0.9938, 0.0131], ["N", 0.6696, 0.1649, 0.0118], ["N", 0.8269, 0.4965, 0.0135], ["N", 0.9957, 0.8319, 0.0143], ["N", 0.9992, 0.3339, 0.0146], ["Ga", 0.1671, 0.6634, 0.0546], ["Ga", 0.3366, 0.0018, 0.055], ["Ga", 0.168, 0.1666, 0.0555], ["Ga", 0.3374, 0.504, 0.0536], ["Ga", 0.4996, 0.8329, 0.0525], ["Ga", 0.5005, 0.3343, 0.0518], ["Ga", 0.666, 0.6659, 0.0517], ["Ga", 0.8293, 0.9987, 0.0539], ["Ga", 0.6668, 0.167, 0.0524], ["Ga", 0.8315, 0.4994, 0.0531], ["Ga", 0.9967, 0.8309, 0.0553], ["Ga", 0.9977, 0.333, 0.0547], ["N", 0.0, 0.5, 0.0663], ["N", 0.1667, 0.8333, 0.0663], ["N", 0.0, 0.0, 0.0663], ["N", 0.1667, 0.3333, 0.0663], ["N", 0.3333, 0.6667, 0.0663], ["N", 0.3333, 0.1667, 0.0663], ["N", 0.5, 0.5, 0.0663], ["N", 0.6667, 0.8333, 0.0663], ["N", 0.5, 0.0, 0.0663], ["N", 0.6667, 0.3333, 0.0663], ["N", 0.8333, 0.6667, 0.0663], ["N", 0.8333, 0.1667, 0.0663], ["Ga", 0.0, 0.5, 0.1064], ["Ga", 0.1667, 0.8333, 0.1064], ["Ga", 0.0, 0.0, 0.1064], ["Ga", 0.1667, 0.3333, 0.1064], ["Ga", 0.3333, 0.6667, 0.1064], ["Ga", 0.3333, 0.1667, 0.1064], ["Ga", 0.5, 0.5, 0.1064], ["Ga", 0.6667, 0.8333, 0.1064], ["Ga", 0.5, 0.0, 0.1064], ["Ga", 0.6667, 0.3333, 0.1064], ["Ga", 0.8333, 0.6667, 0.1064], ["Ga", 0.8333, 0.1667, 0.1064], ["N", 0.1667, 0.6667, 0.1196], ["N", 0.3333, 1.0, 0.1196], ["N", 0.1667, 0.1667, 0.1196], ["N", 0.3333, 0.5, 0.1196], ["N", 0.5, 0.8333, 0.1196], ["N", 0.5, 0.3333, 0.1196], ["N", 0.6667, 0.6667, 0.1196], ["N", 0.8333, 1.0, 0.1196], ["N", 0.6667, 0.1667, 0.1196], ["N", 0.8333, 0.5, 0.1196], ["N", 0.0, 0.8333, 0.1196], ["N", 1.0, 0.3333, 0.1196], ["Ga", 0.1667, 0.6667, 0.1597], ["Ga", 0.3333, 1.0, 0.1597], ["Ga", 0.1667, 0.1667, 0.1597], ["Ga", 0.3333, 0.5, 0.1597], ["Ga", 0.5, 0.8333, 0.1597], ["Ga", 0.5, 0.3333, 0.1597], ["Ga", 0.6667, 0.6667, 0.1597], ["Ga", 0.8333, 1.0, 0.1597], ["Ga", 0.6667, 0.1667, 0.1597], ["Ga", 0.8333, 0.5, 0.1597], ["Ga", 0.0, 0.8333, 0.1597], ["Ga", 1.0, 0.3333, 0.1597], ["N", 0.0, 0.5, 0.1728], ["N", 0.1667, 0.8333, 0.1728], ["N", 0.0, 0.0, 0.1728], ["N", 0.1667, 0.3333, 0.1728], ["N", 0.3333, 0.6667, 0.1728], ["N", 0.3333, 0.1667, 0.1728], ["N", 0.5, 0.5, 0.1728], ["N", 0.6667, 0.8333, 0.1728], ["N", 0.5, 0.0, 0.1728], ["N", 0.6667, 0.3333, 0.1728], ["N", 0.8333, 0.6667, 0.1728], ["N", 0.8333, 0.1667, 0.1728], ["Ga", 0.0, 0.5, 0.2129], ["Ga", 0.1667, 0.8333, 0.2129], ["Ga", 0.0, 0.0, 0.2129], ["Ga", 0.1667, 0.3333, 0.2129], ["Ga", 0.3333, 0.6667, 0.2129], ["Ga", 0.3333, 0.1667, 0.2129], ["Ga", 0.5, 0.5, 0.2129], ["Ga", 0.6667, 0.8333, 0.2129], ["Ga", 0.5, 0.0, 0.2129], ["Ga", 0.6667, 0.3333, 0.2129], ["Ga", 0.8333, 0.6667, 0.2129], ["Ga", 0.8333, 0.1667, 0.2129], ["N", 0.1667, 0.6667, 0.226], ["N", 0.3333, 1.0, 0.226], ["N", 0.1667, 0.1667, 0.226], ["N", 0.3333, 0.5, 0.226], ["N", 0.5, 0.8333, 0.226], ["N", 0.5, 0.3333, 0.226], ["N", 0.6667, 0.6667, 0.226], ["N", 0.8333, 1.0, 0.226], ["N", 0.6667, 0.1667, 0.226], ["N", 0.8333, 0.5, 0.226], ["N", 0.0, 0.8333, 0.226], ["N", 1.0, 0.3333, 0.226], ["H", 0.3333, 1.0, 0.2469], ["H", 0.1667, 0.1667, 0.2469], ["H", 0.3333, 0.5, 0.2469], ["H", 0.5, 0.8333, 0.2469], ["H", 0.6667, 0.6667, 0.2469], ["H", 0.6667, 0.1667, 0.2469], ["H", 0.8333, 0.5, 0.2469], ["H", 0.0, 0.8333, 0.2469], ["H", 1.0, 0.3333, 0.2469], ["O", 0.6778, 0.3361, 0.9596], ["O", 0.8453, 0.2936, 0.7908], ["O", 0.1975, 0.362, 0.6098], ["N", 0.1442, 0.5198, 0.7833], ["N", 0.4702, 0.9213, 0.7812], ["O", 0.4479, 0.5814, 0.7797], ["O", 0.9194, 0.4171, 0.7334], ["O", 0.0429, 0.3179, 0.6695], ["Zr", 0.1929, 0.6252, 0.8732], ["La", 0.4279, 0.4858, 0.8829], ["O", 0.5618, 0.1476, 0.7253], ["La", 0.7035, 0.357, 0.7551], ["Zr", 0.0177, 0.335, 0.7587], ["N", 0.8028, 0.4306, 0.8546], ["O", 0.0847, 0.6535, 0.673], ["La", 0.5977, 0.3587, 0.8266], ["La", 0.6542, 0.8545, 0.8651], ["O", 0.4467, 0.2485, 0.7805], ["La", 0.83, 0.7973, 0.9269], ["O", 0.6773, 0.0436, 0.839], ["O", 0.9913, 0.4859, 0.9644], ["La", 0.8572, 0.2552, 0.8693], ["O", 0.6994, 0.3852, 0.6126], ["O", 0.5891, 0.7093, 0.9055], ["La", 0.5961, 0.1594, 0.632], ["La", 0.2199, 0.5675, 0.6949], ["N", 0.3875, 0.7165, 0.8509], ["La", 0.3333, 0.6989, 0.759], ["O", 0.0055, 0.0269, 0.6931], ["La", 0.2385, 0.8723, 0.9421], ["La", 0.9675, 0.5127, 0.8129], ["O", 0.096, 0.9001, 0.7407], ["La", 0.7238, 0.0464, 0.7916], ["O", 0.6995, 0.008, 0.6798], ["O", 0.1707, 0.865, 0.6125], ["La", 0.1092, 0.4317, 0.9346], ["O", 0.4831, 0.0058, 0.9623], ["La", 0.2989, 0.521, 0.8192], ["La", 0.6968, 0.0982, 0.9367], ["O", 0.3334, 0.5872, 0.6554], ["La", 0.4836, 0.2509, 0.6904], ["O", 0.7231, 0.3111, 0.6699], ["O", 0.039, 0.589, 0.907], ["La", 0.3756, 0.9193, 0.8266], ["O", 0.8532, 0.3163, 0.9152], ["La", 0.4344, 0.2607, 0.9397], ["La", 0.3316, 0.0168, 0.7547], ["La", 0.836, 0.9273, 0.6478], ["O", 0.8363, 0.1832, 0.6152], ["O", 0.4024, 0.1276, 0.8423], ["La", 0.3566, 0.374, 0.7504], ["N", 0.0245, 0.5129, 0.6178], ["O", 0.2605, 0.0854, 0.9659], ["O", 0.6515, 0.8294, 0.9597], ["O", 0.4204, 0.4101, 0.8365], ["O", 0.887, 0.169, 0.9634], ["O", 0.2882, 0.1862, 0.7196], ["La", 0.58, 0.9326, 0.7186], ["O", 0.0751, 0.0434, 0.8437], ["N", 0.2893, 0.2527, 0.6625], ["N", 0.087, 0.7157, 0.8507], ["O", 0.1294, 0.231, 0.7777], ["Zr", 0.899, 0.6148, 0.8755], ["La", 0.1087, 0.8528, 0.6954], ["O", 0.8193, 0.7386, 0.8604], ["La", 0.4167, 0.4443, 0.6349], ["N", 0.5973, 0.4771, 0.7323], ["N", 0.8366, 0.1294, 0.7444], ["O", 0.4796, 0.9446, 0.6112], ["Zr", 0.8457, 0.4984, 0.939], ["La", 0.6812, 0.6647, 0.7718], ["Zr", 0.1551, 0.2228, 0.6927], ["O", 0.3695, 0.036, 0.9132], ["N", 0.7661, 0.5283, 0.7941], ["La", 0.6389, 0.6457, 0.6989], ["O", 0.5856, 0.4716, 0.6658], ["La", 0.9566, 0.9998, 0.7458], ["O", 0.2984, 0.5696, 0.9071], ["Zr", 0.028, 0.339, 0.6289], ["O", 0.4448, 0.6718, 0.7169], ["N", 0.3143, 0.28, 0.9032], ["Zr", 0.2281, 0.0682, 0.6351], ["La", 0.9693, 0.8379, 0.8222], ["O", 0.6757, 0.7891, 0.6143], ["O", 0.0562, 0.8825, 0.9132], ["N", 0.3148, 0.9874, 0.6634], ["La", 0.216, 0.0581, 0.8833], ["O", 0.8596, 0.7404, 0.671], ["N", 0.1573, 0.3635, 0.7242], ["La", 0.2777, 0.7747, 0.6377], ["O", 0.3044, 0.8266, 0.7236], ["O", 0.2051, 0.9513, 0.7999], ["La", 0.8442, 0.2416, 0.6997], ["N", 0.874, 0.673, 0.9603], ["Zr", 0.4669, 0.6655, 0.9413], ["La", 0.2466, 0.1734, 0.8129], ["O", 0.7649, 0.5662, 0.9093], ["N", 0.3961, 0.1962, 0.6126], ["O", 0.7582, 0.0283, 0.8958], ["N", 0.1043, 0.4433, 0.8535], ["O", 0.7359, 0.8172, 0.7336], ["N", 0.299, 0.6711, 0.959], ["La", 0.8444, 0.5391, 0.6496], ["N", 0.0253, 0.027, 0.619], ["O", 0.831, 0.8941, 0.7919], ["N", 0.4555, 0.4911, 0.9576]]}, "structure_after_r2scan": {"lattice_angstrom": [[9.567, 5.524, 0.0], [-9.567, 5.524, 0.0], [0.0, 0.0, 48.801]], "sites_fractional": [["Ga", 0.0055, 0.5076, 0.579], ["Ga", 0.1702, 0.8444, 0.5749], ["Ga", 0.0042, 0.0066, 0.5812], ["Ga", 0.1658, 0.329, 0.572], ["Ga", 0.3369, 0.6717, 0.5678], ["Ga", 0.3406, 0.171, 0.5767], ["Ga", 0.506, 0.5034, 0.5657], ["Ga", 0.6707, 0.8344, 0.5785], ["Ga", 0.4952, 0.9939, 0.5754], ["Ga", 0.6719, 0.3419, 0.5774], ["Ga", 0.8394, 0.6711, 0.5686], ["Ga", 0.8388, 0.1732, 0.5786], ["N", 0.1701, 0.6734, 0.5619], ["N", 0.3377, 0.0045, 0.5608], ["N", 0.1701, 0.1651, 0.5616], ["N", 0.337, 0.5033, 0.5605], ["N", 0.5077, 0.8336, 0.561], ["N", 0.5072, 0.3379, 0.5606], ["N", 0.6723, 0.6716, 0.5606], ["N", 0.8355, 0.0039, 0.5644], ["N", 0.6673, 0.169, 0.5644], ["N", 0.84, 0.5041, 0.5618], ["N", 0.0017, 0.8404, 0.5618], ["N", 0.0014, 0.3388, 0.5621], ["Ga", 0.1642, 0.6672, 0.5217], ["Ga", 0.3344, 0.0009, 0.5219], ["Ga", 0.1665, 0.1642, 0.5224], ["Ga", 0.3316, 0.499, 0.5198], ["Ga", 0.5037, 0.8362, 0.5212], ["Ga", 0.5005, 0.33, 0.521], ["Ga", 0.6689, 0.6702, 0.5202], ["Ga", 0.8352, 0.002, 0.524], ["Ga", 0.6675, 0.1668, 0.5236], ["Ga", 0.834, 0.4984, 0.5218], ["Ga", 0.0023, 0.8374, 0.5218], ["Ga", 0.9981, 0.3332, 0.5225], ["N", 0.0, 0.5, 0.5086], ["N", 0.1667, 0.8333, 0.5086], ["N", 0.0, 0.0, 0.5086], ["N", 0.1667, 0.3333, 0.5086], ["N", 0.3333, 0.6667, 0.5086], ["N", 0.3333, 0.1667, 0.5086], ["N", 0.5, 0.5, 0.5086], ["N", 0.6667, 0.8333, 0.5086], ["N", 0.5, 0.0, 0.5086], ["N", 0.6667, 0.3333, 0.5086], ["N", 0.8333, 0.6667, 0.5086], ["N", 0.8333, 0.1667, 0.5086], ["Ga", 0.0, 0.5, 0.4685], ["Ga", 0.1667, 0.8333, 0.4685], ["Ga", 0.0, 0.0, 0.4685], ["Ga", 0.1667, 0.3333, 0.4685], ["Ga", 0.3333, 0.6667, 0.4685], ["Ga", 0.3333, 0.1667, 0.4685], ["Ga", 0.5, 0.5, 0.4685], ["Ga", 0.6667, 0.8333, 0.4685], ["Ga", 0.5, 0.0, 0.4685], ["Ga", 0.6667, 0.3333, 0.4685], ["Ga", 0.8333, 0.6667, 0.4685], ["Ga", 0.8333, 0.1667, 0.4685], ["N", 0.1667, 0.6667, 0.4554], ["N", 0.3333, 1.0, 0.4554], ["N", 0.1667, 0.1667, 0.4554], ["N", 0.3333, 0.5, 0.4554], ["N", 0.5, 0.8333, 0.4554], ["N", 0.5, 0.3333, 0.4554], ["N", 0.6667, 0.6667, 0.4554], ["N", 0.8333, 1.0, 0.4554], ["N", 0.6667, 0.1667, 0.4554], ["N", 0.8333, 0.5, 0.4554], ["N", 0.0, 0.8333, 0.4554], ["N", 1.0, 0.3333, 0.4554], ["Ga", 0.1667, 0.6667, 0.4153], ["Ga", 0.3333, 1.0, 0.4153], ["Ga", 0.1667, 0.1667, 0.4153], ["Ga", 0.3333, 0.5, 0.4153], ["Ga", 0.5, 0.8333, 0.4153], ["Ga", 0.5, 0.3333, 0.4153], ["Ga", 0.6667, 0.6667, 0.4153], ["Ga", 0.8333, 1.0, 0.4153], ["Ga", 0.6667, 0.1667, 0.4153], ["Ga", 0.8333, 0.5, 0.4153], ["Ga", 0.0, 0.8333, 0.4153], ["Ga", 1.0, 0.3333, 0.4153], ["N", 0.0, 0.5, 0.4022], ["N", 0.1667, 0.8333, 0.4022], ["N", 0.0, 0.0, 0.4022], ["N", 0.1667, 0.3333, 0.4022], ["N", 0.3333, 0.6667, 0.4022], ["N", 0.3333, 0.1667, 0.4022], ["N", 0.5, 0.5, 0.4022], ["N", 0.6667, 0.8333, 0.4022], ["N", 0.5, 0.0, 0.4022], ["N", 0.6667, 0.3333, 0.4022], ["N", 0.8333, 0.6667, 0.4022], ["N", 0.8333, 0.1667, 0.4022], ["Ga", 0.0, 0.5, 0.3621], ["Ga", 0.1667, 0.8333, 0.3621], ["Ga", 0.0, 0.0, 0.3621], ["Ga", 0.1667, 0.3333, 0.3621], ["Ga", 0.3333, 0.6667, 0.3621], ["Ga", 0.3333, 0.1667, 0.3621], ["Ga", 0.5, 0.5, 0.3621], ["Ga", 0.6667, 0.8333, 0.3621], ["Ga", 0.5, 0.0, 0.3621], ["Ga", 0.6667, 0.3333, 0.3621], ["Ga", 0.8333, 0.6667, 0.3621], ["Ga", 0.8333, 0.1667, 0.3621], ["N", 0.1667, 0.6667, 0.3489], ["N", 0.3333, 1.0, 0.3489], ["N", 0.1667, 0.1667, 0.3489], ["N", 0.3333, 0.5, 0.3489], ["N", 0.5, 0.8333, 0.3489], ["N", 0.5, 0.3333, 0.3489], ["N", 0.6667, 0.6667, 0.3489], ["N", 0.8333, 1.0, 0.3489], ["N", 0.6667, 0.1667, 0.3489], ["N", 0.8333, 0.5, 0.3489], ["N", 0.0, 0.8333, 0.3489], ["N", 1.0, 0.3333, 0.3489], ["H", 0.3333, 1.0, 0.328], ["H", 0.1667, 0.1667, 0.328], ["H", 0.3333, 0.5, 0.328], ["H", 0.5, 0.8333, 0.328], ["H", 0.6667, 0.6667, 0.328], ["H", 0.6667, 0.1667, 0.328], ["H", 0.8333, 0.5, 0.328], ["H", 0.0, 0.8333, 0.328], ["H", 1.0, 0.3333, 0.328], ["Ga", 0.9975, 0.4972, 0.9995], ["Ga", 0.1641, 0.828, 0.0083], ["Ga", 0.9993, 0.0011, 0.0056], ["Ga", 0.1718, 0.3404, 0.007], ["Ga", 0.3293, 0.6762, 0.9979], ["Ga", 0.3272, 0.1582, 0.0002], ["Ga", 0.491, 0.5, 0.9961], ["Ga", 0.6598, 0.8272, 0.9971], ["Ga", 0.4981, 0.9977, 0.998], ["Ga", 0.6674, 0.3303, 0.9975], ["Ga", 0.8321, 0.6616, 0.9965], ["Ga", 0.842, 0.1663, 0.9991], ["N", 0.1595, 0.6603, 0.0149], ["N", 0.3321, 0.9963, 0.0145], ["N", 0.1654, 0.1686, 0.0144], ["N", 0.3338, 0.5091, 0.0142], ["N", 0.5021, 0.8362, 0.0132], ["N", 0.4963, 0.33, 0.0109], ["N", 0.6649, 0.6628, 0.0111], ["N", 0.8291, 0.9932, 0.0129], ["N", 0.6715, 0.1657, 0.0117], ["N", 0.8309, 0.4966, 0.0129], ["N", 0.9981, 0.8337, 0.0137], ["N", 0.001, 0.333, 0.0142], ["Ga", 0.1663, 0.6631, 0.0543], ["Ga", 0.3361, 0.0012, 0.0541], ["Ga", 0.1677, 0.1671, 0.0547], ["Ga", 0.3364, 0.5038, 0.0536], ["Ga", 0.5009, 0.8343, 0.0524], ["Ga", 0.5013, 0.3347, 0.0516], ["Ga", 0.6662, 0.6663, 0.0513], ["Ga", 0.8297, 0.9984, 0.0532], ["Ga", 0.667, 0.167, 0.0518], ["Ga", 0.8324, 0.4993, 0.0523], ["Ga", 0.9972, 0.8314, 0.0543], ["Ga", 0.9983, 0.3334, 0.0539], ["N", 0.0, 0.5, 0.0663], ["N", 0.1667, 0.8333, 0.0663], ["N", 0.0, 0.0, 0.0663], ["N", 0.1667, 0.3333, 0.0663], ["N", 0.3333, 0.6667, 0.0663], ["N", 0.3333, 0.1667, 0.0663], ["N", 0.5, 0.5, 0.0663], ["N", 0.6667, 0.8333, 0.0663], ["N", 0.5, 0.0, 0.0663], ["N", 0.6667, 0.3333, 0.0663], ["N", 0.8333, 0.6667, 0.0663], ["N", 0.8333, 0.1667, 0.0663], ["Ga", 0.0, 0.5, 0.1064], ["Ga", 0.1667, 0.8333, 0.1064], ["Ga", 0.0, 0.0, 0.1064], ["Ga", 0.1667, 0.3333, 0.1064], ["Ga", 0.3333, 0.6667, 0.1064], ["Ga", 0.3333, 0.1667, 0.1064], ["Ga", 0.5, 0.5, 0.1064], ["Ga", 0.6667, 0.8333, 0.1064], ["Ga", 0.5, 0.0, 0.1064], ["Ga", 0.6667, 0.3333, 0.1064], ["Ga", 0.8333, 0.6667, 0.1064], ["Ga", 0.8333, 0.1667, 0.1064], ["N", 0.1667, 0.6667, 0.1196], ["N", 0.3333, 1.0, 0.1196], ["N", 0.1667, 0.1667, 0.1196], ["N", 0.3333, 0.5, 0.1196], ["N", 0.5, 0.8333, 0.1196], ["N", 0.5, 0.3333, 0.1196], ["N", 0.6667, 0.6667, 0.1196], ["N", 0.8333, 1.0, 0.1196], ["N", 0.6667, 0.1667, 0.1196], ["N", 0.8333, 0.5, 0.1196], ["N", 0.0, 0.8333, 0.1196], ["N", 1.0, 0.3333, 0.1196], ["Ga", 0.1667, 0.6667, 0.1597], ["Ga", 0.3333, 1.0, 0.1597], ["Ga", 0.1667, 0.1667, 0.1597], ["Ga", 0.3333, 0.5, 0.1597], ["Ga", 0.5, 0.8333, 0.1597], ["Ga", 0.5, 0.3333, 0.1597], ["Ga", 0.6667, 0.6667, 0.1597], ["Ga", 0.8333, 1.0, 0.1597], ["Ga", 0.6667, 0.1667, 0.1597], ["Ga", 0.8333, 0.5, 0.1597], ["Ga", 0.0, 0.8333, 0.1597], ["Ga", 1.0, 0.3333, 0.1597], ["N", 0.0, 0.5, 0.1728], ["N", 0.1667, 0.8333, 0.1728], ["N", 0.0, 0.0, 0.1728], ["N", 0.1667, 0.3333, 0.1728], ["N", 0.3333, 0.6667, 0.1728], ["N", 0.3333, 0.1667, 0.1728], ["N", 0.5, 0.5, 0.1728], ["N", 0.6667, 0.8333, 0.1728], ["N", 0.5, 0.0, 0.1728], ["N", 0.6667, 0.3333, 0.1728], ["N", 0.8333, 0.6667, 0.1728], ["N", 0.8333, 0.1667, 0.1728], ["Ga", 0.0, 0.5, 0.2129], ["Ga", 0.1667, 0.8333, 0.2129], ["Ga", 0.0, 0.0, 0.2129], ["Ga", 0.1667, 0.3333, 0.2129], ["Ga", 0.3333, 0.6667, 0.2129], ["Ga", 0.3333, 0.1667, 0.2129], ["Ga", 0.5, 0.5, 0.2129], ["Ga", 0.6667, 0.8333, 0.2129], ["Ga", 0.5, 0.0, 0.2129], ["Ga", 0.6667, 0.3333, 0.2129], ["Ga", 0.8333, 0.6667, 0.2129], ["Ga", 0.8333, 0.1667, 0.2129], ["N", 0.1667, 0.6667, 0.226], ["N", 0.3333, 1.0, 0.226], ["N", 0.1667, 0.1667, 0.226], ["N", 0.3333, 0.5, 0.226], ["N", 0.5, 0.8333, 0.226], ["N", 0.5, 0.3333, 0.226], ["N", 0.6667, 0.6667, 0.226], ["N", 0.8333, 1.0, 0.226], ["N", 0.6667, 0.1667, 0.226], ["N", 0.8333, 0.5, 0.226], ["N", 0.0, 0.8333, 0.226], ["N", 1.0, 0.3333, 0.226], ["H", 0.3333, 1.0, 0.2469], ["H", 0.1667, 0.1667, 0.2469], ["H", 0.3333, 0.5, 0.2469], ["H", 0.5, 0.8333, 0.2469], ["H", 0.6667, 0.6667, 0.2469], ["H", 0.6667, 0.1667, 0.2469], ["H", 0.8333, 0.5, 0.2469], ["H", 0.0, 0.8333, 0.2469], ["H", 1.0, 0.3333, 0.2469], ["O", 0.6807, 0.3375, 0.9596], ["O", 0.8241, 0.2754, 0.7903], ["O", 0.1901, 0.3536, 0.6085], ["N", 0.1148, 0.5138, 0.7837], ["N", 0.4117, 0.8966, 0.7848], ["O", 0.4178, 0.5709, 0.7795], ["O", 0.8848, 0.3935, 0.7354], ["O", 0.0239, 0.3164, 0.6714], ["Zr", 0.152, 0.6107, 0.8755], ["La", 0.3763, 0.4829, 0.8829], ["O", 0.5039, 0.1274, 0.7276], ["La", 0.6669, 0.3315, 0.7553], ["Zr", 0.995, 0.3343, 0.7621], ["N", 0.764, 0.4029, 0.8543], ["O", 0.0598, 0.643, 0.6737], ["La", 0.5502, 0.3302, 0.8279], ["La", 0.615, 0.8442, 0.8651], ["O", 0.3972, 0.2278, 0.7832], ["La", 0.7985, 0.7758, 0.9255], ["O", 0.6575, 0.039, 0.8395], ["O", 0.0021, 0.4739, 0.9627], ["La", 0.8352, 0.2333, 0.8664], ["O", 0.6917, 0.3766, 0.6138], ["O", 0.5496, 0.6992, 0.9058], ["La", 0.6088, 0.1458, 0.6363], ["La", 0.1914, 0.5566, 0.6958], ["N", 0.3474, 0.711, 0.8545], ["La", 0.309, 0.69, 0.7589], ["O", 0.9582, 0.0332, 0.694], ["La", 0.2362, 0.8991, 0.9422], ["La", 0.9256, 0.5027, 0.8127], ["O", 0.0641, 0.8908, 0.7404], ["La", 0.6766, 0.0239, 0.7905], ["O", 0.6563, 0.0158, 0.6728], ["O", 0.1708, 0.8689, 0.6113], ["La", 0.0777, 0.3521, 0.9323], ["O", 0.4869, 0.0315, 0.9621], ["La", 0.2733, 0.5277, 0.8201], ["La", 0.6903, 0.0917, 0.9369], ["O", 0.2674, 0.5449, 0.6514], ["La", 0.4615, 0.2508, 0.6922], ["O", 0.7075, 0.3076, 0.6731], ["O", 0.9947, 0.5897, 0.9058], ["La", 0.3121, 0.8998, 0.8292], ["O", 0.8604, 0.299, 0.9146], ["La", 0.438, 0.284, 0.9374], ["La", 0.2868, 0.0015, 0.7578], ["La", 0.8235, 0.9253, 0.6476], ["O", 0.8548, 0.1995, 0.6165], ["O", 0.3465, 0.1133, 0.8451], ["La", 0.3254, 0.3565, 0.752], ["N", 0.0287, 0.5303, 0.6168], ["O", 0.268, 0.109, 0.9653], ["O", 0.6458, 0.8246, 0.959], ["O", 0.3829, 0.4016, 0.837], ["O", 0.8911, 0.1613, 0.9634], ["O", 0.2493, 0.1699, 0.72], ["La", 0.5223, 0.9344, 0.7124], ["O", 0.0255, 0.0423, 0.8476], ["N", 0.2654, 0.2428, 0.6628], ["N", 0.0397, 0.6926, 0.8508], ["O", 0.0812, 0.2125, 0.7781], ["Zr", 0.8507, 0.5845, 0.8758], ["La", 0.0855, 0.8432, 0.6962], ["O", 0.7766, 0.7193, 0.8654], ["La", 0.4043, 0.4245, 0.6341], ["N", 0.5521, 0.4432, 0.7304], ["N", 0.7599, 0.0769, 0.7419], ["O", 0.4736, 0.9422, 0.6113], ["Zr", 0.856, 0.5019, 0.9392], ["La", 0.6534, 0.6451, 0.7746], ["Zr", 0.1302, 0.2161, 0.6938], ["O", 0.3566, 0.0639, 0.9126], ["N", 0.7196, 0.4931, 0.7947], ["La", 0.6189, 0.637, 0.7005], ["O", 0.5736, 0.4705, 0.6654], ["La", 0.9208, 0.9878, 0.7464], ["O", 0.2545, 0.5604, 0.9117], ["Zr", 0.057, 0.3769, 0.6319], ["O", 0.4296, 0.6811, 0.7127], ["N", 0.2618, 0.2894, 0.9084], ["Zr", 0.2175, 0.062, 0.6358], ["La", 0.927, 0.8341, 0.827], ["O", 0.6634, 0.7846, 0.6138], ["O", 0.0368, 0.9044, 0.9172], ["N", 0.2963, 0.9737, 0.6646], ["La", 0.1776, 0.0708, 0.8862], ["O", 0.8432, 0.7401, 0.67], ["N", 0.1281, 0.3533, 0.7253], ["La", 0.261, 0.7707, 0.6382], ["O", 0.2652, 0.809, 0.7233], ["O", 0.1474, 0.942, 0.803], ["La", 0.8277, 0.2229, 0.7011], ["N", 0.8794, 0.6736, 0.96], ["Zr", 0.434, 0.6604, 0.9417], ["La", 0.1974, 0.1685, 0.8154], ["O", 0.7266, 0.5313, 0.9122], ["N", 0.381, 0.1997, 0.6135], ["O", 0.7285, 0.0141, 0.896], ["N", 0.0877, 0.4295, 0.8562], ["O", 0.7454, 0.7694, 0.736], ["N", 0.3209, 0.7286, 0.9623], ["La", 0.8232, 0.5319, 0.6514], ["N", 0.0142, 0.0095, 0.6191], ["O", 0.7817, 0.8741, 0.7951], ["N", 0.4333, 0.4908, 0.9596]]}, "definitions": "The barrier for holes is the channel's valence edge less the insulator's, and that for electrons is the insulator's conduction edge less the channel's. By our own rule, the glass's valence edge passes over one filled level for every 20 anions, which in oxides usually puts it 0.2 to 0.7 eV under the highest, and with nitrogen can put it further. Its conduction edge passes over up to as many empty levels that are spread over fewer than ten atoms.", "run_times": ["r²SCAN and HSE06 on the channel's crystal (4 atoms): 11 s on 16 vCPUs (Intel Xeon).", "melt, quench and vibrations of the glass with PET-MAD, 6 runs (96 atoms): 1,643 to 3,954 s each on 4 vCPUs (AMD EPYC).", "r²SCAN relaxation of the glass in the DFT code, 6 runs (96 atoms): 347 to 2,919 s each on 16 vCPUs (AMD EPYC, Intel Xeon).", "levels of the glass in the DFT code, once with HSE06 and twice with dielectric-dependent PBE0, 6 runs (96 atoms): 234 to 746 s each on 16 vCPUs (AMD EPYC, Intel Xeon).", "melt and quench of the insulator on the channel with PET-MAD, 10 runs (274 atoms): 564 to 1,805 s each on 16 vCPUs (AMD EPYC, Intel Xeon).", "r²SCAN relaxation of the stack in the DFT code, 10 runs (364 atoms): 614 to 1,422 s each on 16 vCPUs (AMD EPYC, Intel Xeon)."]}